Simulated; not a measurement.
{"formula": "Tl3AgS2", "space_group": "C2/m", "property": "spin–orbit splittings at the band edges", "method": {"name": "r²SCAN with spin–orbit coupling", "program": "dft", "known_error": "In our tests on 11 semiconductors with no atom heavier than tellurium, r²SCAN's split-off energies were typically 5% under the measured ones (in Carrier and Wei, arXiv:cond-mat/0403409), while its gaps are usually too narrow, and its spin splittings have had only one test against measurement (Sakano et al., arXiv:1205.3005)."}, "notes": ["The bands, and so the gap, were made self-consistent with spin–orbit coupling, with no atom moved.", "The crystal has an inversion, which with time reversal keeps every level twofold, so no band's spins are split.", "Coordinates of k are in the reciprocal axes of the conventional cell.", "The remaining notes are on the crystal's structure and ground state.", "r²SCAN+rVV10 puts Cu's and Ag's filled d levels too high, so such a compound's gap is typically 0.6 to 1.1 eV too narrow, and can close."], "values": {"r²SCAN_gap_without_the_coupling_eV": 0.94, "r²SCAN_gap_with_the_coupling_eV": 0.85, "valence_top_at": "near k = (0.54, 0.08, −0.12)", "conduction_bottom_at": "near k = (0.58, 0.46, −0.56)", "valence_spin_splitting_meV": 0, "valence_spin_splitting_coefficient_α_eV_Å": 0, "conduction_spin_splitting_meV": 0, "conduction_spin_splitting_coefficient_α_eV_Å": 0}, "structure": {"cell": {"a": 16.779, "b": 4.042, "c": 11.495, "beta": 122.86}, "sites": [["Tl", "4i", 0.0513, 0, 0.2355], ["Tl", "4i", 0.233, 0, 0.6394], ["Tl", "4i", 0.3532, 0, -0.0058], ["Ag", "4i", 0.4249, 0, 0.3529], ["S", "4i", 0.1469, 0, 0.822], ["S", "4i", 0.3925, 0, 0.5512]], "relaxed_in": "r²SCAN+rVV10", "starting_structure": "a calculated one from the Alexandria database"}, "ground_state": {"method": "r²SCAN+rVV10", "program": "dft", "energy_above_hull_meV_per_atom": 38, "magnetic_order": "none"}, "notes_on_the_results": {"notes": ["Without the coupling, neither edge is a threefold level that lies clear of the other bands, so no split-off energy is given.", "The remaining notes are on the crystal's structure and ground state.", "Another structure of this formula, one built by analogy with a form of Tl₃AgTe₂, in space group P2_1/c, lies 15 meV per atom below the crystal."]}, "run_times": {"this_property": ["r²SCAN single point, 2 runs (12 atoms): 14 s (36 k-points) and 27 s (135 k-points) on 4 vCPUs (Intel Xeon).", "r²SCAN single point with band energies, 3 runs (12 atoms, 81 k-points): from 9 s (bands at 80 k-points) to 20 s (bands at 86 k-points) on 16 vCPUs (Intel Xeon), summing to 42 s.", "r²SCAN single point with band energies (12 atoms, 81 k-points, bands at 10 k-points): 21 s on 4 vCPUs (Intel Xeon).", "r²SCAN+SOC single point with band energies (12 atoms, 54 k-points, with a search for the band edges over many further k-points): 74 s on 16 vCPUs (Intel Xeon).", "Together these used 35 vCPU-minutes."]}}